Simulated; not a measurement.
{"material": "amorphous Ge₃₈Se₆₂", "family": "infrared chalcogenide glasses", "design": {"base": "Ge", "second": "Se", "second_percent": 62, "third": null, "third_percent": 0, "fourth": null, "fourth_percent": 0}, "nominal_atomic_percent": {"Ge": 38.0, "Se": 62.0}, "method": "One cell of this glass, which learned potentials quenched from the melt and DFT then relaxed. One cell's values scatter about the glass's. The melts were cooled under a load, which was chosen to bring six trial glasses near their measured densities. So fast a quench leaves more disorder than a real glass has, and the composition may really crystallise or unmix. VASP then calculated the cells in r²SCAN+rVV10 at one k-point, without spin. A cell counts as relaxed if no force is over 0.15 eV/Å. A learned potential proposes how the ions follow a strain or a field, and directions in which it slides are pinned. That can leave one cell's modulus a fifth too high. The moduli are Voigt's averages, an upper bound. Neighbours are counted within 0.4 Å of the sum of their covalent radii but not across four-membered rings, and their means are over the atoms. The mean bond length averages each kind of bond's median. The formation energy is from the elements' crystals and molecules, whose runs had their own cutoff and k-meshes, with no correction. The electrons' responses are plain r²SCAN's. The spectrum is of independent electrons on a finer mesh, with the empty bands raised by HSE06's shift. Tauc's line is fitted where α is 100,000 to 400,000 per cm. The index is at 1550 nm, from that spectrum alone. The index leaves out the defects' absorption, below the Tauc gap or under 0.25 eV in r²SCAN. A nearly gapless cell's index can be a fifth from the others'.", "check_against_measurements": {"summary": "Against measurements on chalcogenide films and glasses, this method's mean error, and its root-mean-square error in a change, were: density 3% low and 4% (32 cases, and 1 with no value); Young's modulus 14% low and 20% (32 cases); index 7% high and 11% (18 cases); dielectric constant κ 4% high and 24% (8 cases, and 2 with no value); Tauc gap 22% low and 29% (27 cases). Over amorphous materials of all sorts, they were 1% high and 2% for 50 bond lengths, and 1% high and 13% for 53 coordination numbers. Between like materials the Tauc gap did no better than predicting no change. There were too few cases to judge dielectric constant κ. No formation energy or thermal conductivity was compared.", "properties": {"density": {"bar": "met", "least_change_taken_as_resolved": "10%"}, "Young's modulus": {"bar": "missed, with an error in a change of 20%, against a bar of 13% and 44% for predicting no change", "least_change_taken_as_resolved": "22%"}, "refractive index": {"bar": "missed, with an error in a change of 11%, against a bar of 3.5% and 22% for predicting no change", "least_change_taken_as_resolved": "13%"}, "mean bond length": {"bar": "missed, with an error in a change of 2.7% among films, against a bar of 2% and 22% for predicting no change", "least_change_taken_as_resolved": "4%"}, "mean coordination number": {"bar": "missed, with an error in a change of 13% (15% among films), against a bar of 10% and 69% for predicting no change", "least_change_taken_as_resolved": "17%"}}, "failed": {"Tauc gap, between like materials": "an error in a change of 29%, against a bar of 9% and 24% for predicting no change"}}, "atoms_in_the_cell": {"Ge": 38, "Se": 62}, "density_g_per_cm3": 4.339, "youngs_modulus_gpa": 19.223, "mean_coordination": 2.72, "mean_bond_length_angstrom": 2.395, "formation_energy_ev_per_atom": -0.188, "bulk_modulus_gpa": 15.033, "shear_modulus_gpa": 7.469, "failures": [], "structure_from_the_learned_potential": {"cubic_cell_side_angstrom": 14.236, "positions_angstrom": {"Ge": [[14.068, 5.704, 6.036], [9.916, 3.588, 1.957], [3.76, 12.02, 7.738], [12.074, 9.716, 11.564], [2.834, 13.219, 1.485], [8.617, 0.847, 12.357], [2.34, 13.719, 5.054], [5.2, 1.32, 2.978], [12.033, 5.915, 11.855], [1.539, 2.929, 3.955], [5.787, 8.018, 13.755], [0.45, 7.691, 12.796], [7.006, 4.134, 4.886], [9.426, 1.575, 4.862], [0.09, 11.502, 13.985], [10.919, 10.109, 4.605], [7.641, 8.203, 5.702], [5.138, 6.49, 10.819], [10.643, 12.571, 13.561], [1.392, 8.967, 5.798], [13.391, 3.95, 0.569], [11.695, 10.756, 8.078], [8.279, 11.786, 6.21], [6.49, 1.429, 9.781], [11.005, 6.967, 3.352], [3.002, 9.675, 1.098], [1.718, 6.337, 2.489], [7.459, 6.982, 1.838], [5.069, 8.734, 8.043], [2.848, 1.008, 9.866], [13.659, 1.64, 2.871], [9.222, 13.59, 8.838], [11.319, 3.214, 7.322], [0.473, 12.906, 8.485], [2.989, 6.197, 7.602], [8.361, 0.068, 1.694], [9.878, 3.793, 9.902], [3.967, 3.746, 10.707]], "Se": [[7.106, 7.518, 7.943], [14.196, 5.976, 11.0], [1.736, 10.868, 8.39], [1.892, 12.985, 13.581], [12.086, 7.956, 13.238], [5.574, 10.927, 8.773], [12.438, 4.13, 2.726], [10.094, 10.926, 11.899], [1.058, 13.312, 3.098], [6.394, 3.306, 2.608], [3.081, 4.501, 2.993], [0.818, 5.759, 0.265], [5.877, 5.837, 0.489], [7.447, 13.555, 10.832], [3.47, 7.967, 2.647], [3.599, 1.59, 4.889], [3.859, 11.928, 5.356], [9.653, 6.354, 1.29], [0.704, 7.335, 7.62], [3.912, 8.095, 6.042], [11.27, 9.306, 2.479], [9.439, 4.145, 4.379], [6.874, 7.858, 11.617], [6.619, 6.632, 4.121], [12.379, 12.843, 8.949], [10.405, 0.881, 2.594], [0.656, 0.118, 6.599], [3.711, 9.042, 13.155], [12.201, 8.827, 9.37], [8.675, 12.233, 0.592], [0.199, 1.885, 0.497], [11.843, 5.488, 6.734], [0.052, 7.157, 4.076], [14.158, 10.804, 11.73], [9.242, 10.969, 8.324], [0.644, 9.792, 1.298], [11.945, 2.693, 9.595], [7.49, 1.581, 0.073], [12.862, 10.357, 6.006], [1.191, 3.812, 6.225], [6.693, 13.729, 3.343], [8.978, 3.623, 7.726], [7.03, 9.221, 1.127], [10.106, 6.084, 10.475], [6.739, 10.298, 5.084], [4.368, 11.467, 1.924], [5.671, 4.689, 9.338], [4.264, 0.11, 8.194], [11.568, 4.08, 13.262], [8.124, 2.988, 11.38], [11.726, 1.49, 5.84], [3.515, 7.849, 9.656], [3.843, 1.074, 1.066], [12.444, 12.405, 0.85], [10.924, 0.453, 12.519], [2.03, 3.205, 9.502], [3.688, 5.391, 12.363], [7.476, 13.822, 7.068], [4.562, 1.564, 11.596], [1.036, 13.947, 10.56], [9.966, 12.277, 4.65], [9.998, 8.243, 5.87]]}}, "structure_relaxed_by_dft": {"cubic_cell_side_angstrom": 14.309, "positions_angstrom": {"Ge": [[13.742, 5.57, 6.067], [9.707, 3.636, 2.004], [3.767, 12.13, 7.78], [12.172, 9.533, 11.849], [2.786, 13.366, 1.421], [8.56, 0.694, 12.625], [2.226, 13.857, 5.065], [5.018, 1.422, 3.033], [12.037, 5.758, 11.858], [1.476, 3.306, 3.959], [5.949, 8.154, 13.674], [0.607, 6.996, 12.74], [6.816, 4.335, 4.805], [9.149, 1.641, 5.026], [0.092, 11.478, 14.138], [11.653, 10.145, 4.821], [8.448, 8.295, 5.523], [5.25, 6.865, 10.646], [10.626, 12.415, 13.957], [0.718, 8.369, 4.72], [13.282, 3.761, 0.414], [11.95, 10.743, 8.138], [8.88, 11.845, 6.459], [6.675, 1.423, 9.902], [10.481, 7.126, 3.935], [3.195, 9.784, 1.009], [1.804, 7.063, 2.615], [7.449, 6.84, 1.76], [5.296, 8.815, 7.689], [2.99, 1.24, 9.696], [13.624, 1.739, 2.936], [9.499, 13.588, 9.191], [11.167, 3.15, 7.511], [0.431, 13.183, 8.646], [3.22, 6.275, 6.615], [8.214, 14.285, 1.896], [9.744, 3.724, 10.088], [4.258, 4.007, 10.497]], "Se": [[7.367, 7.696, 7.769], [14.094, 5.56, 10.835], [1.813, 11.248, 8.782], [1.782, 13.054, 13.626], [12.377, 7.641, 13.398], [5.719, 11.038, 8.461], [12.249, 3.939, 2.582], [10.148, 10.672, 12.405], [1.024, 13.451, 3.05], [6.055, 3.44, 2.574], [2.898, 5.335, 4.09], [0.823, 5.188, 0.209], [6.029, 5.876, 0.094], [7.409, 13.591, 11.051], [4.007, 8.102, 2.379], [3.442, 1.715, 4.938], [3.702, 12.061, 5.387], [9.737, 6.294, 1.497], [0.879, 7.252, 7.033], [4.0, 8.535, 5.76], [10.899, 9.269, 2.783], [9.305, 4.173, 4.44], [6.961, 8.233, 11.502], [6.497, 6.648, 3.92], [12.542, 13.087, 9.33], [10.186, 0.806, 2.846], [0.401, 14.29, 6.506], [3.94, 9.316, 13.098], [12.1, 8.716, 9.709], [8.642, 12.154, 0.931], [14.067, 1.549, 0.548], [11.771, 5.455, 7.339], [13.288, 6.691, 4.008], [14.156, 10.793, 11.915], [9.449, 11.077, 8.693], [0.821, 9.769, 1.294], [11.691, 2.435, 9.772], [7.314, 1.386, 0.197], [13.986, 10.516, 5.073], [0.373, 3.419, 6.149], [6.486, 13.899, 3.554], [8.815, 3.571, 7.911], [7.282, 9.129, 1.051], [10.031, 6.027, 10.608], [7.502, 10.558, 5.07], [4.382, 11.697, 1.859], [6.129, 4.986, 9.436], [4.381, 0.122, 8.142], [11.425, 3.949, 13.257], [8.079, 2.885, 11.659], [11.513, 1.544, 5.892], [3.703, 7.962, 9.274], [3.683, 1.21, 1.098], [12.501, 12.189, 1.084], [10.851, 0.259, 12.928], [2.654, 3.447, 8.863], [3.692, 5.678, 12.073], [8.005, 13.921, 7.209], [4.588, 1.808, 11.512], [0.991, 0.358, 10.446], [10.914, 12.362, 5.326], [10.899, 8.685, 6.523]]}}, "run_times": ["melt and quench on a learned NEP in LAMMPS, and an anneal on PET-MAD-S 1.6, 6 runs (100 atoms): 821 to 847 s each on 4 vCPUs (AMD EPYC).", "r²SCAN+rVV10 relaxation in VASP, 6 runs (100 atoms): 348 to 2,432 s each on 16 vCPUs (AMD EPYC, Intel Xeon).", "r²SCAN response to a field in VASP, 4 runs (100 atoms): 1,150 to 2,732 s each on 16 vCPUs (AMD EPYC, Intel Xeon).", "r²SCAN+rVV10 force constants in VASP, 4 runs (100 atoms): 336 to 607 s each on 16 vCPUs (AMD EPYC).", "r²SCAN+rVV10 elastic constants in VASP, 6 runs (100 atoms): 732 to 1,414 s each on 16 vCPUs (AMD EPYC, Intel Xeon).", "HSE06 levels in VASP, 4 runs (100 atoms): 154 to 227 s each on 16 vCPUs (AMD EPYC, Intel Xeon).", "r²SCAN optical spectrum in VASP, 4 runs (100 atoms): 423 to 670 s each on 16 vCPUs (AMD EPYC, Intel Xeon)."]}